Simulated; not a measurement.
{"formula": "CaPd4Cu2", "space_group": "I4/mmm", "property": "orbital make-up of the electronic states", "method": {"name": "r²SCAN, with Löwdin's projections of the states", "program": "our DFT code", "known_error": "In our tests on 61 crystals, our DFT code and VASP agreed within 0.05 eV on a centre and 1 point on a share nine times in ten, but another choice of orbitals often changes a share by 10 to 60% of itself, and typically moves a centre by 0.1 eV, or by 0.3 for an early metal's d and 0.7 for a metal's p."}, "notes": ["Our DFT code projects the states on free atoms' orbitals, made orthogonal by Löwdin's method, and our own script averages over energy, so counts and shares are approximate.", "A shell's centre is the mean energy of the middle 80% of its filled states, over all its element's atoms, and its marks are the means around their 10% and 90% points. Its count includes its share of the bonds, so a formally empty shell has one too.", "Energies are from the Fermi level, and states are counted down to −12 eV. A shell may have gaps between its marks, so its centre is a mean and needn't be a level. Weight in a distant band can pull a mark far out, and the centre too.", "Densities of states are of both spins, and are converged to about 5%, except beside narrow peaks and in dips. Those at the Fermi level are averaged over about 0.1 eV, so beside a steep edge they take in its tail.", "The rest of the states lies in shells that aren't named, such as most elements' outer s, or in no orbital, as between the atoms. Most metals' empty p shells aren't projected on, so their neighbours' counts and shares take in part of that weight.", "The empty d shell of Ca is projected on for the shares, and not for the counts.", "The d shell of Ca is wide enough to take in part of the neighbours' states, so its weight at the Fermi level can be too high."], "structure": {"cell": {"a": 6.593, "c": 5.094}, "sites": [["Ca", "2a", 0, 0, 0], ["Pd", "8h", 0.2977, 0.2977, 0], ["Cu", "4d", 0, 0.5, 0.25]], "relaxed_in": "r²SCAN", "starting_structure": "a calculated one from the Alexandria database"}, "values": {"filled_shells": {"Pd 4d": {"electrons_per_atom": 9.5, "centre_eV": -2.5, "lower_mark_eV": -4.1, "upper_mark_eV": -0.7}, "Cu 3d": {"electrons_per_atom": 9.8, "centre_eV": -2.28, "lower_mark_eV": -3.8, "upper_mark_eV": -1.0}}, "states_at_the_fermi_level_per_eV_per_atom": 0.32, "mean_states_per_eV_per_atom_in_ranges_from_the_fermi_level": {"−1.5 to 0 eV": 1.54, "−0.3 to 0 eV": 0.41, "0 to 0.3 eV": 0.29, "0 to 1.5 eV": 0.31}, "shares_at_the_fermi_level_percent": {"Pd 4d": 47, "Cu 3d": 10, "Ca 3d": 6, "the rest": 37}, "states_at_the_fermi_level_per_eV_per_atom_of_its_element": {"Ca 3d": 0.13, "Pd 4d": 0.26, "Cu 3d": 0.11}}, "ground_state": {"method": "r²SCAN", "program": "our DFT code", "energy_above_hull_meV_per_atom": 77, "magnetic_order": "none"}, "notes_on_the_results": {"notes": ["Within 1.5 eV of the Fermi level the density of states, per eV and atom and averaged over about 0.1 eV, is highest (2.27) at −1.35 eV. Within 1.5 eV of the Fermi level it is lowest (0.28) at +1.10 eV."]}, "run_times": {"this_property": ["Our DFT code, r²SCAN single point with density of states, 2 runs (7 atoms, 9×9×9 k-mesh, 16×16×16 k-mesh for the density of states): 14 to 16 s each on 16 vCPUs (AMD EPYC).", "Of these, the runs added for the analysis of the shells (methods run: r²SCAN) used 3.7 vCPU-minutes.", "Of these, the runs added for the analysis of the Fermi level (methods run: r²SCAN) used 4.3 vCPU-minutes.", "A calculation may also rest on runs that weren't added for it."]}}